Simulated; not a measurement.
{"formula": "LaVO4", "space_group": "P4/nbm", "property": "band gap under pressure", "method": {"name": "r²SCAN, from cells of slightly less and more volume with the shape and atoms relaxed, at 0 K", "program": "dft", "known_error": "In our tests of r²SCAN on nine mostly stiff crystals without moments, the gap's dE/d ln V was on average 1.0 eV from the measured one and its dE/dP 7 meV per GPa, though a soft crystal's error per GPa can be many times that."}, "notes": ["The remaining notes are on the crystal's structure and ground state.", "In our tests on thirteen oxides of pentavalent V, the gap in r²SCAN was from 13% narrower than the measured one to 30% wider, and more often wider."], "caution": "Some of these results are doubtful; see the notes after them.", "structure": {"origin_choice": 2, "cell": {"a": 5.789, "c": 4.788}, "sites": [["La", "2a", 0.25, 0.25, 0], ["V", "2d", 0.75, 0.25, 0.5], ["O", "8m", 0.0877, 0.9123, 0.2705]], "relaxed_in": "r²SCAN", "starting_structure": "a guess, made by putting other elements into a known structure and scaling its cell"}, "values": {"gap_slope_with_pressure_meV_per_GPa": 1.7, "gap_slope_with_log_volume_eV": -0.22, "least_direct_gap_slope_with_log_volume_eV": -0.45, "hydrostatic_bulk_modulus_GPa": 130}, "measured": ["Measured on LaVO4 (P21/c): bulk modulus 106 GPa (equation of state)."], "ground_state": {"method": "r²SCAN", "program": "dft", "energy_above_hull_meV_per_atom": 69, "band_gap_eV": 2.93, "magnetic_order": "none"}, "notes_on_the_results": {"notes": ["With 2% less and more volume (steps of 0.02 in ln V), and the shape and atoms relaxed, the pressure changes by +2.73 and −2.48 GPa, which is a bulk modulus of 130 GPa. Each 1% of volume changes a by 0.38% and c by 0.25%.", "The r²SCAN gap changes by +5 meV when squeezed and by −4 meV when stretched, so dE/d ln V is −0.22 eV and dE/dP is 1.7 meV per GPa.", "The least direct gap changes by +10 meV when squeezed and by −8 meV when stretched, so its dE/d ln V is −0.45 eV and its dE/dP is 3.4 meV per GPa.", "A slope of under 1 eV in the volume is within the method's error, so even its sign is unsure.", "The remaining notes are on the crystal's structure and ground state.", "The crystal's relaxation began in space group P2/c with 12 atoms in the primitive cell, and ended within 0.03 Å of the higher symmetry of space group P4/nbm.", "The crystal lies 69 meV per atom above another structure of this formula, one from the Materials Project in space group I4_1/amd.", "Another structure of this formula, a measured one (COD 2300278) in space group P2_1/c, lies 59 meV per atom below the crystal."]}, "run_times": {"this_property": ["r²SCAN relaxation in a fixed cell, 7 runs (12 atoms, 240 k-points): from 8 s (1 step) to 15 s (5 steps) on 16 vCPUs (AMD EPYC), summing to 86 s.", "r²SCAN single point with band energies, 3 runs (12 atoms, 54 k-points, bands at 68 k-points): 15 to 17 s each on 4 vCPUs (AMD EPYC), summing to 49 s.", "Together these used 26 vCPU-minutes."]}}